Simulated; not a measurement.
{"formula": "GaAlN2", "space_group": "Pmc2_1", "property": "point defect", "of": {"defect": "N on Ga's site"}, "method": {"name": "DD-RSH-CAM supercell at one k-point, with the atoms held where r²SCAN left them after a search in PBEsol, and corrected for its size", "program": "VASP 6.6.1, with our DFT code for the band gap and the permittivities, and pydefect 0.10.1 for the correction", "known_error": "This sort of defect wasn't checked systematically, but donors' levels deeper than 0.1 eV were 0.4 eV from measured ones on average, and anion vacancies' 0.2 eV."}, "notes": ["Charges from +2 to −2 were calculated, in a supercell of 64 atoms whose images lie 9.8 Å apart. There, at one mean-value k-point, away from Γ, VASP relaxed 16 defect structures with PBEsol, and then, with r²SCAN, the best at each charge that the defect held. A relaxation stops, often at its first step in the second functional, once it is predicted to gain under 4 meV more in the first or 8 meV in the second, and that gain is counted. One that runs out of steps may have up to 50 meV left. The size correction (after Kumagai and Oba) uses a static permittivity of 8.6 to 9.7 by axis.", "Only the nearest neighbours are listed, so longer bonds may be left out.", "The remaining notes are on the crystal's structure and ground state.", "The gap in r²SCAN is typically 20 to 30% too narrow, by our tests."], "caution": "Some of these results are doubtful; see the notes after them.", "structure": {"cell": {"a": 3.145, "b": 5.438, "c": 5.093}, "sites": [["Ga", "2a", 0, 0.1683, 0], ["Al", "2b", 0.5, 0.3342, 0.4995], ["N", "2a", 0, 0.1734, 0.385], ["N", "2b", 0.5, 0.3404, 0.8712]], "relaxed_in": "r²SCAN", "starting_structure": "an ordered model of a disordered alloy, made by putting other elements into a structure from the Materials Project or the Crystallography Open Database and relaxing it with the learned potential PET-OMat"}, "values": {"host_band_gap_eV": 5.02, "stable_charges": null, "transition_levels": [{"charges": "+2/+1", "above_valence_band_eV": 1.45, "below_conduction_band_eV": 3.57}, {"charges": "+1/0", "above_valence_band_eV": 2.59, "below_conduction_band_eV": 2.43}, {"charges": "0/-1", "above_valence_band_eV": null, "below_conduction_band_eV": null}, {"charges": "-1/-2", "above_valence_band_eV": null, "below_conduction_band_eV": null}]}, "ground_state": {"method": "r²SCAN", "program": "our DFT code", "energy_above_hull_meV_per_atom": 3, "magnetic_order": "none"}, "notes_on_the_results": {"notes": ["VASP then ran DD-RSH-CAM on five of the defect's structures and on the perfect cell, with the atoms held. Those are the states that were stable in r²SCAN or might become so, and the hybrid hasn't tested any other charge. The valence-band top is the perfect cell's highest level, moved by r²SCAN's step from its k-point to the true top, and the gap of 5.0 eV is DD-RSH-CAM's by our DFT code. DD-RSH-CAM's share of exact exchange falls from 100% at short range to 21% at long range, which is the inverse of the crystal's electronic permittivity, and is half way between at 0.3 Å.", "The study in r²SCAN has these doubts. A separate search, for the crystal's doping limits, found this defect lower, with a formation energy at the valence-band top of 18.85 eV at a charge of −3. So which charges are stable isn't settled, nor is any level or energy that this undercuts. The hybrid ran only on its structures, so a level beside a charge of −1, −2 and −3 isn't settled here either.", "As the Fermi level rises through the gap, the defect's charge seems to go from +2 to +1, then 0, then −1, then −2. (+2/+1) lies 1.45 eV above the valence-band top and 3.57 eV below the conduction-band bottom. (+1/0) lies 2.59 eV above the valence-band top and 2.43 eV below the conduction-band bottom. (0/−1) isn't settled, and came out 2.79 eV above the valence-band top and 2.23 eV below the conduction-band bottom. (−1/−2) isn't settled, and came out 4.30 eV above the valence-band top and 0.72 eV below the conduction-band bottom.", "Counting from the valence-band top, the study from r²SCAN's energies, in HSE06's gap of 4.4 eV, has (+2/+1) at 0.92 eV; (+1/0) at 2.22 eV; (0/−1) at 2.33 eV; (−1/−2) at 3.68 eV. That puts (+2/+1) 3.46 eV, (+1/0) 2.16 eV, (0/−1) 2.05 eV and (−1/−2) 0.69 eV below HSE06's conduction-band bottom. Not all of that study's levels are settled.", "At a charge of +2, it has 4 N at 1.55 to 1.58 Å, where Ga had 4 N at 1.95 Å. At a charge of +1, with one unpaired electron and 81% of the atoms' spin on two N, it has 3 N at 1.49 Å, where Ga had 4 N at 1.95 Å (of which 1 N is now 2.45 Å away), and lies 0.4 Å off the site. At a charge of 0, it has 3 N at 1.55 Å, where Ga had 4 N at 1.95 Å (of which 1 N is now 2.76 Å away), and lies 0.3 Å off the site. At a charge of −1, with one unpaired electron and 72% of the atoms' spin on one N, it has 2 N at 1.47 Å, where Ga had 4 N at 1.95 Å (of which 2 N are now 2.63 to 3.06 Å away), and lies 1.0 Å off the site. At a charge of −2, it has 2 N at 1.58 Å, where Ga had 4 N at 1.95 Å (of which 2 N are now 2.74 to 3.10 Å away), and lies 1.0 Å off the site.", "At a charge of −1, DD-RSH-CAM leaves a force of 0.7 eV/Å, net of any in the perfect cell, on an atom, so that state might gain up to some tenths of an eV by relaxing."]}, "run_times": {"this_property": ["Our DFT code, r²SCAN DFPT permittivity and Born charges with their ground state (8 atoms, 108 k-points, further k-points of its own for the field's response): 13 s on 4 vCPUs (AMD EPYC).", "Our DFT code, RPA@r²SCAN dielectric matrix at one q-point with its ground state (8 atoms, 8 k-points, 782 empty bands, 150 eV screening cutoff): 16 s on 4 vCPUs (AMD EPYC).", "Our DFT code, DD-RSH-CAM single point (8 atoms, 72 k-points): 16 s on 16 vCPUs (AMD EPYC).", "Our DFT code, r²SCAN single point (8 atoms, 108 k-points): 5 s on 4 vCPUs (AMD EPYC).", "Our DFT code, HSE06 single point (8 atoms, 72 k-points): 9 s on 16 vCPUs (AMD EPYC).", "Our DFT code, r²SCAN single point with band energies (8 atoms, 250 k-points, bands at 4 k-points): 7 s on 4 vCPUs (AMD EPYC).", "Our DFT code, r²SCAN DFPT Γ-point phonons, permittivity and Born charges with their ground state (8 atoms, 108 k-points, further k-points of its own for the field's response): 10 s on 16 vCPUs (AMD EPYC).", "pydefect, finite-size charge corrections, 19 runs: 2 to 4 s each on 4 vCPUs (AMD EPYC), summing to 44 s.", "Its runs, timed or not, include those on the perfect crystal, and the semilocal search for the defect's structures."]}}